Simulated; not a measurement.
{"formula": "Hf", "space_group": "P6_3/mmc", "property": "the elastic constants, and the bulk, shear and Young's moduli", "method": {"name": "small strains, starting from the crystal as relaxed in PBE", "program": "our DFT code", "run_in": "PBE", "as_run": ["Our DFT code strained the relaxed crystal, in PBE."], "in_general": "The cell is strained slightly along each independent direction, its atoms are relaxed, and the elastic constants are read from the stresses, in the ground state's own method and magnetic order. The moduli are Hill's means for a dense polycrystal at 0 K. They say how a perfect crystal gives at first, and nothing of when it yields or breaks. Our DFT code, VASP or ABINIT gives the forces and stresses, and our own scripts fit the constants to them. Outside our DFT code they also relax the atoms, and they correct VASP's stress for its cutoff."}, "notes": ["Our DFT code strained the relaxed crystal, in PBE."], "structure": {"cell": {"a": 3.204, "c": 5.069}, "sites": [["Hf", "2c", "1/3", "2/3", 0.25]], "relaxed_in": "PBE", "starting_structure": "a measured one from the Crystallography Open Database"}, "values": {"bulk_modulus_in_GPa": 107, "shear_modulus_in_GPa": 56, "Young's_modulus_in_GPa": 143}, "notes_on_the_results": {"notes": ["Elastic constants in GPa (atoms relaxed under strains of about 2%, x along a and y in the plane of a and b): C₁₁ = 181, C₁₂ = 69.4, C₁₃ = 67.6, C₃₃ = 195, C₄₄ = 53.3.", "A polycrystal, by Hill's mean: bulk modulus 107 GPa, shear modulus 55.9 GPa, Young's modulus 143 GPa, Poisson's ratio 0.28."]}, "run_times": {"this_calculation": ["Our DFT code, PBE relaxation in a fixed cell for the elastic constants, 2 runs (2 atoms, 10,000 k-points, 1 step): 7 to 9 s each on 4 vCPUs (AMD EPYC).", "Our DFT code, PBE relaxation in a fixed cell for the elastic constants, 2 runs (2 atoms, 10,000 k-points, 3 steps): 22 to 52 s each on 16 vCPUs.", "Together these used 21 vCPU-minutes."]}}